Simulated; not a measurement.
{"formula": "ErPd2Si", "space_group": "Pnma", "property": "electric field gradients and quadrupole couplings", "method": {"name": "r²SCAN", "program": "our DFT code", "known_error": "In our tests on 74 crystals, 83 quadrupole couplings of various elements lay typically 10% from the measured ones, and within 25% four times in five, though small ones can be far off."}, "notes": ["The gradients are for atoms at rest. Vzz is the tensor's principal value of largest size. A coupling is the size of eQVzz/h, for the isotope's tabulated quadrupole moment Q (Stone, IAEA, INDC(NDS)-0833, 2021).", "The gradient at Pd is what is left of large parts that cancel. In our repeats of gradients over 0.3 × 10²¹ V/m² that passed our other checks, our DFT code's and VASP's sizes differed by over a quarter at 3 of 36 sites of Pd and 12 of 55 of Pt.", "In our tests on five metals of lanthanides with 4f in the core, each relaxed in both codes, our DFT code's and VASP's gradients at atoms other than the lanthanide and Pt differed by up to a quarter, and small ones and their asymmetries by more.", "Any hyperfine field from the 4f moments of Er is left out.", "The remaining notes are on the crystal's structure and ground state.", "Er is calculated as trivalent, with its 4f electrons held in the core, so their moment and levels are left out. Its PAW file is pslibrary's, regenerated with an added f projector that was set by agreement with VASP."], "caution": "Some of these results are doubtful; see the notes after them.", "values": {"sites": {"Er": {"Vzz_1e21_V_per_m2": null}, "Pd": {"Vzz_1e21_V_per_m2": -6.15, "asymmetry": 0.63, "Vzz_axis": "towards a neighbouring Si", "isotope": "105Pd", "quadrupole_coupling_size_MHz": 98.2, "highest_NQR_line_MHz": 27.6}, "Si": {"Vzz_1e21_V_per_m2": 1.9, "asymmetry": 0.66}}}, "structure": {"cell": {"a": 7.237, "b": 6.927, "c": 5.474}, "sites": [["Er", "4c", 0.0277, 0.25, 0.1427], ["Pd", "8d", 0.1785, 0.0515, 0.593], ["Si", "4c", 0.3778, 0.25, 0.858]], "relaxed_in": "r²SCAN", "starting_structure": "a calculated one from the Materials Project"}, "ground_state": {"method": "r²SCAN", "program": "our DFT code", "energy_above_hull_meV_per_atom": 0, "magnetic_order_without_4f_moments": "none"}, "notes_on_the_results": {"notes": ["In 10²¹ V/m², Vzz comes out as +8.7 (asymmetry 0.87) at Er. That isn't given as a value, since the 4f electrons are frozen as a round shell, which leaves out their own gradient.", "By Löwdin's projections, Pd's d orbitals hold 9.27 electrons, and dxy + dx²−y² − (dxz + dyz)/2 − dz² is +0.10, with z along the axis of Vzz. These counts move charge from anions to cations, so they compare only between sites with like neighbours, and to about 0.03 electron. A positive imbalance makes Vzz more positive, but uneven p orbitals, which aren't counted, often outweigh it.", "At Si, a coarser mesh of k-points may change the gradient by up to a quarter, or by 0.04 × 10²¹ V/m² where it is small.", "Where the asymmetry is near 1, Vzz's sign and axis say little."]}, "run_times": {"this_property": ["Our DFT code, r²SCAN single point with electric field gradients, 2 runs (16 atoms): 19 s (336 k-points) and 29 s (756 k-points) on 16 vCPUs (AMD EPYC).", "Our DFT code, r²SCAN single point (16 atoms, 336 k-points): 23 s on 16 vCPUs (AMD EPYC).", "Together these used 19 vCPU-minutes."]}}